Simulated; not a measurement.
{"material": "amorphous Zn₀.₉Sr₀.₁O₁ on GaN", "family": "amorphous insulators on GaN and silicon carbide", "design": {"channel": "GaN", "host": "Zn", "guest": "Sr", "share": 0.1, "nitrogen": 0}, "what": "one periodic stack of amorphous Zn₀.₉Sr₀.₁O₁ and GaN(0001), with two interfaces", "formula": "Ga120Sr7Zn64H18N120O80", "method": "Quenched from the melt with the learned potential PET-MAD, and partly relaxed in r²SCAN with the channel's inner planes held. The barriers use this stack's line-up, HSE06 edges for the channel, and dielectric-dependent PBE0 edges for the vibrating glass. The channel is two mirrored halves, whose backs are capped with hydrogen and face each other across a gap.", "check_against_measurements": {"summary": "Barriers for holes were compared with 18 photoemission values from three groups, mostly of simple oxides on GaN. A change of insulator within one group's values was 0.63 eV off, against 1.03 eV for predicting no change, but among the metal oxides alone it was hardly better than predicting no change. Barriers for electrons failed the same check (1.6 eV off, no better than no change), and oxynitrides, the interface's own dipole and the other properties are unchecked.", "properties": {"barrier for holes": {"bar": "missed, with an error in a change of 0.63 eV, where 0.5 was allowed and predicting no change gives 1.03", "least_change_taken_as_resolved": "0.65 eV"}}, "failed": {"barrier for electrons": "an error in a change of 1.63 eV, against a bar of 0.50 and 1.60 for predicting no change"}}, "known_limit": "Against 12 measured cases on GaN and SiC, ten of this method's conduction edges were within about 0.8 eV, as often high as low. MgO's was about 3 eV too low, and that of an oxide of Al and Ti 1.5 eV too high. So a change in the barrier for electrons between insulators was no better than predicting none.", "caveats": ["By our own rule, a cell is partly crystallised if its cations' strongest Bragg peak is over half a perfect crystal's. Glassy ones have 0.15 to 0.4 of it, and some lie between.", "The hybrid's gaps of these glasses can miss those of real films by about 2 eV either way. Silica's is 9.9 eV against a measured 8.9 (Afanas'ev and Stesmans, 2000), and MgO's barriers on GaN are 2.3 eV for holes and 0.1 for electrons, against a measured 1.2 and 2.8 (Supardan and colleagues, 2019)."], "against_photoemission": "This very pair wasn't compared. In the check's ZnO on GaN, the barrier for holes is 0.71 eV below one group's measured value. This design may miss by another amount.", "quench_ps": 14.1, "partly_crystallised": false, "strongest_bragg_peak_of_the_cations": 0.286, "barriers_ev": {"electrons": -0.241, "holes": 0.305}, "r2scan_gap_at_one_k_point_ev": 1.492, "largest_force_left_ev_angstrom": 0.116, "structure_from_learned_potential": {"lattice_angstrom": [[9.567, 5.524, 0.0], [-9.567, 5.524, 0.0], [0.0, 0.0, 49.414]], "sites_fractional": [["Ga", 0.005, 0.501, 0.5666], ["Ga", 0.1684, 0.839, 0.5656], ["Ga", 0.0007, 0.0005, 0.57], ["Ga", 0.1706, 0.3365, 0.5702], ["Ga", 0.3372, 0.6709, 0.5675], ["Ga", 0.3345, 0.1729, 0.5672], ["Ga", 0.5044, 0.5061, 0.5694], ["Ga", 0.6708, 0.8369, 0.568], ["Ga", 0.5057, 0.0038, 0.5642], ["Ga", 0.6668, 0.3356, 0.5662], ["Ga", 0.8374, 0.6653, 0.5671], ["Ga", 0.8389, 0.1723, 0.5679], ["N", 0.1705, 0.6709, 0.5546], ["N", 0.3369, 0.0059, 0.5541], ["N", 0.1645, 0.1676, 0.5558], ["N", 0.3365, 0.5031, 0.5558], ["N", 0.5042, 0.8341, 0.5542], ["N", 0.5015, 0.3396, 0.5547], ["N", 0.6712, 0.67, 0.5555], ["N", 0.8366, 0.0034, 0.5557], ["N", 0.6728, 0.1719, 0.5538], ["N", 0.8369, 0.4998, 0.5542], ["N", 0.9999, 0.836, 0.5545], ["N", 0.0061, 0.3354, 0.5549], ["Ga", 0.1673, 0.667, 0.515], ["Ga", 0.3336, 0.0012, 0.5147], ["Ga", 0.1656, 0.1667, 0.516], ["Ga", 0.3335, 0.4996, 0.5159], ["Ga", 0.5006, 0.8325, 0.5148], ["Ga", 0.4999, 0.3345, 0.5153], ["Ga", 0.6667, 0.6667, 0.5156], ["Ga", 0.8342, 0.0005, 0.5158], ["Ga", 0.6684, 0.1679, 0.5147], ["Ga", 0.8339, 0.5001, 0.5149], ["Ga", 0.9995, 0.8342, 0.5152], ["Ga", 0.0012, 0.3332, 0.5154], ["N", 0.0, 0.5, 0.5023], ["N", 0.1667, 0.8333, 0.5023], ["N", 0.0, 0.0, 0.5023], ["N", 0.1667, 0.3333, 0.5023], ["N", 0.3333, 0.6667, 0.5023], ["N", 0.3333, 0.1667, 0.5023], ["N", 0.5, 0.5, 0.5023], ["N", 0.6667, 0.8333, 0.5023], ["N", 0.5, 0.0, 0.5023], ["N", 0.6667, 0.3333, 0.5023], ["N", 0.8333, 0.6667, 0.5023], ["N", 0.8333, 0.1667, 0.5023], ["Ga", 0.0, 0.5, 0.4627], ["Ga", 0.1667, 0.8333, 0.4627], ["Ga", 0.0, 0.0, 0.4627], ["Ga", 0.1667, 0.3333, 0.4627], ["Ga", 0.3333, 0.6667, 0.4627], ["Ga", 0.3333, 0.1667, 0.4627], ["Ga", 0.5, 0.5, 0.4627], ["Ga", 0.6667, 0.8333, 0.4627], ["Ga", 0.5, 0.0, 0.4627], ["Ga", 0.6667, 0.3333, 0.4627], ["Ga", 0.8333, 0.6667, 0.4627], ["Ga", 0.8333, 0.1667, 0.4627], ["N", 0.1667, 0.6667, 0.4497], ["N", 0.3333, 1.0, 0.4497], ["N", 0.1667, 0.1667, 0.4497], ["N", 0.3333, 0.5, 0.4497], ["N", 0.5, 0.8333, 0.4497], ["N", 0.5, 0.3333, 0.4497], ["N", 0.6667, 0.6667, 0.4497], ["N", 0.8333, 1.0, 0.4497], ["N", 0.6667, 0.1667, 0.4497], ["N", 0.8333, 0.5, 0.4497], ["N", 0.0, 0.8333, 0.4497], ["N", 1.0, 0.3333, 0.4497], ["Ga", 0.1667, 0.6667, 0.4101], ["Ga", 0.3333, 1.0, 0.4101], ["Ga", 0.1667, 0.1667, 0.4101], ["Ga", 0.3333, 0.5, 0.4101], ["Ga", 0.5, 0.8333, 0.4101], ["Ga", 0.5, 0.3333, 0.4101], ["Ga", 0.6667, 0.6667, 0.4101], ["Ga", 0.8333, 1.0, 0.4101], ["Ga", 0.6667, 0.1667, 0.4101], ["Ga", 0.8333, 0.5, 0.4101], ["Ga", 0.0, 0.8333, 0.4101], ["Ga", 1.0, 0.3333, 0.4101], ["N", 0.0, 0.5, 0.3972], ["N", 0.1667, 0.8333, 0.3972], ["N", 0.0, 0.0, 0.3972], ["N", 0.1667, 0.3333, 0.3972], ["N", 0.3333, 0.6667, 0.3972], ["N", 0.3333, 0.1667, 0.3972], ["N", 0.5, 0.5, 0.3972], ["N", 0.6667, 0.8333, 0.3972], ["N", 0.5, 0.0, 0.3972], ["N", 0.6667, 0.3333, 0.3972], ["N", 0.8333, 0.6667, 0.3972], ["N", 0.8333, 0.1667, 0.3972], ["Ga", 0.0, 0.5, 0.3576], ["Ga", 0.1667, 0.8333, 0.3576], ["Ga", 0.0, 0.0, 0.3576], ["Ga", 0.1667, 0.3333, 0.3576], ["Ga", 0.3333, 0.6667, 0.3576], ["Ga", 0.3333, 0.1667, 0.3576], ["Ga", 0.5, 0.5, 0.3576], ["Ga", 0.6667, 0.8333, 0.3576], ["Ga", 0.5, 0.0, 0.3576], ["Ga", 0.6667, 0.3333, 0.3576], ["Ga", 0.8333, 0.6667, 0.3576], ["Ga", 0.8333, 0.1667, 0.3576], ["N", 0.1667, 0.6667, 0.3446], ["N", 0.3333, 1.0, 0.3446], ["N", 0.1667, 0.1667, 0.3446], ["N", 0.3333, 0.5, 0.3446], ["N", 0.5, 0.8333, 0.3446], ["N", 0.5, 0.3333, 0.3446], ["N", 0.6667, 0.6667, 0.3446], ["N", 0.8333, 1.0, 0.3446], ["N", 0.6667, 0.1667, 0.3446], ["N", 0.8333, 0.5, 0.3446], ["N", 0.0, 0.8333, 0.3446], ["N", 1.0, 0.3333, 0.3446], ["H", 0.3333, 1.0, 0.324], ["H", 0.1667, 0.1667, 0.324], ["H", 0.3333, 0.5, 0.324], ["H", 0.5, 0.8333, 0.324], ["H", 0.6667, 0.6667, 0.324], ["H", 0.6667, 0.1667, 0.324], ["H", 0.8333, 0.5, 0.324], ["H", 0.0, 0.8333, 0.324], ["H", 1.0, 0.3333, 0.324], ["Ga", 0.997, 0.498, 0.0071], ["Ga", 0.1647, 0.8315, 0.9994], ["Ga", 0.999, 0.0009, 0.9999], ["Ga", 0.1668, 0.3355, 0.9987], ["Ga", 0.3342, 0.666, 0.001], ["Ga", 0.3292, 0.1643, 1.0], ["Ga", 0.4983, 0.4992, 0.0005], ["Ga", 0.6648, 0.8328, 0.0003], ["Ga", 0.4968, 0.9984, 0.9986], ["Ga", 0.6606, 0.3266, 0.9993], ["Ga", 0.8341, 0.6686, 0.9991], ["Ga", 0.8276, 0.1631, 0.9998], ["N", 0.165, 0.6654, 0.0133], ["N", 0.3306, 0.998, 0.0126], ["N", 0.1645, 0.168, 0.0128], ["N", 0.3314, 0.4982, 0.0134], ["N", 0.4991, 0.8343, 0.0132], ["N", 0.4963, 0.3313, 0.013], ["N", 0.6659, 0.6658, 0.0129], ["N", 0.832, 0.9986, 0.0132], ["N", 0.6632, 0.1642, 0.0132], ["N", 0.8292, 0.4979, 0.0125], ["N", 0.9997, 0.8336, 0.0127], ["N", 0.998, 0.331, 0.0128], ["Ga", 0.1683, 0.6686, 0.0533], ["Ga", 0.3337, 0.0001, 0.0521], ["Ga", 0.1666, 0.1667, 0.0522], ["Ga", 0.3331, 0.4993, 0.0526], ["Ga", 0.5007, 0.8345, 0.0524], ["Ga", 0.4992, 0.3329, 0.0524], ["Ga", 0.6665, 0.6668, 0.0523], ["Ga", 0.8333, 0.9995, 0.0524], ["Ga", 0.6659, 0.1661, 0.0523], ["Ga", 0.8306, 0.4997, 0.053], ["Ga", 0.0001, 0.8337, 0.0522], ["Ga", 0.0001, 0.331, 0.0531], ["N", 0.0, 0.5, 0.0655], ["N", 0.1667, 0.8333, 0.0655], ["N", 0.0, 0.0, 0.0655], ["N", 0.1667, 0.3333, 0.0655], ["N", 0.3333, 0.6667, 0.0655], ["N", 0.3333, 0.1667, 0.0655], ["N", 0.5, 0.5, 0.0655], ["N", 0.6667, 0.8333, 0.0655], ["N", 0.5, 0.0, 0.0655], ["N", 0.6667, 0.3333, 0.0655], ["N", 0.8333, 0.6667, 0.0655], ["N", 0.8333, 0.1667, 0.0655], ["Ga", 0.0, 0.5, 0.1051], ["Ga", 0.1667, 0.8333, 0.1051], ["Ga", 0.0, 0.0, 0.1051], ["Ga", 0.1667, 0.3333, 0.1051], ["Ga", 0.3333, 0.6667, 0.1051], ["Ga", 0.3333, 0.1667, 0.1051], ["Ga", 0.5, 0.5, 0.1051], ["Ga", 0.6667, 0.8333, 0.1051], ["Ga", 0.5, 0.0, 0.1051], ["Ga", 0.6667, 0.3333, 0.1051], ["Ga", 0.8333, 0.6667, 0.1051], ["Ga", 0.8333, 0.1667, 0.1051], ["N", 0.1667, 0.6667, 0.1181], ["N", 0.3333, 1.0, 0.1181], ["N", 0.1667, 0.1667, 0.1181], ["N", 0.3333, 0.5, 0.1181], ["N", 0.5, 0.8333, 0.1181], ["N", 0.5, 0.3333, 0.1181], ["N", 0.6667, 0.6667, 0.1181], ["N", 0.8333, 1.0, 0.1181], ["N", 0.6667, 0.1667, 0.1181], ["N", 0.8333, 0.5, 0.1181], ["N", 0.0, 0.8333, 0.1181], ["N", 1.0, 0.3333, 0.1181], ["Ga", 0.1667, 0.6667, 0.1577], ["Ga", 0.3333, 1.0, 0.1577], ["Ga", 0.1667, 0.1667, 0.1577], ["Ga", 0.3333, 0.5, 0.1577], ["Ga", 0.5, 0.8333, 0.1577], ["Ga", 0.5, 0.3333, 0.1577], ["Ga", 0.6667, 0.6667, 0.1577], ["Ga", 0.8333, 1.0, 0.1577], ["Ga", 0.6667, 0.1667, 0.1577], ["Ga", 0.8333, 0.5, 0.1577], ["Ga", 0.0, 0.8333, 0.1577], ["Ga", 1.0, 0.3333, 0.1577], ["N", 0.0, 0.5, 0.1706], ["N", 0.1667, 0.8333, 0.1706], ["N", 0.0, 0.0, 0.1706], ["N", 0.1667, 0.3333, 0.1706], ["N", 0.3333, 0.6667, 0.1706], ["N", 0.3333, 0.1667, 0.1706], ["N", 0.5, 0.5, 0.1706], ["N", 0.6667, 0.8333, 0.1706], ["N", 0.5, 0.0, 0.1706], ["N", 0.6667, 0.3333, 0.1706], ["N", 0.8333, 0.6667, 0.1706], ["N", 0.8333, 0.1667, 0.1706], ["Ga", 0.0, 0.5, 0.2102], ["Ga", 0.1667, 0.8333, 0.2102], ["Ga", 0.0, 0.0, 0.2102], ["Ga", 0.1667, 0.3333, 0.2102], ["Ga", 0.3333, 0.6667, 0.2102], ["Ga", 0.3333, 0.1667, 0.2102], ["Ga", 0.5, 0.5, 0.2102], ["Ga", 0.6667, 0.8333, 0.2102], ["Ga", 0.5, 0.0, 0.2102], ["Ga", 0.6667, 0.3333, 0.2102], ["Ga", 0.8333, 0.6667, 0.2102], ["Ga", 0.8333, 0.1667, 0.2102], ["N", 0.1667, 0.6667, 0.2232], ["N", 0.3333, 1.0, 0.2232], ["N", 0.1667, 0.1667, 0.2232], ["N", 0.3333, 0.5, 0.2232], ["N", 0.5, 0.8333, 0.2232], ["N", 0.5, 0.3333, 0.2232], ["N", 0.6667, 0.6667, 0.2232], ["N", 0.8333, 1.0, 0.2232], ["N", 0.6667, 0.1667, 0.2232], ["N", 0.8333, 0.5, 0.2232], ["N", 0.0, 0.8333, 0.2232], ["N", 1.0, 0.3333, 0.2232], ["H", 0.3333, 1.0, 0.2438], ["H", 0.1667, 0.1667, 0.2438], ["H", 0.3333, 0.5, 0.2438], ["H", 0.5, 0.8333, 0.2438], ["H", 0.6667, 0.6667, 0.2438], ["H", 0.6667, 0.1667, 0.2438], ["H", 0.8333, 0.5, 0.2438], ["H", 0.0, 0.8333, 0.2438], ["H", 1.0, 0.3333, 0.2438], ["Zn", 0.4385, 0.5981, 0.6833], ["O", 0.4611, 0.7597, 0.7577], ["Zn", 0.6707, 0.8326, 0.8938], ["Sr", 0.0347, 0.7243, 0.7404], ["Zn", 0.6755, 0.0161, 0.6198], ["Zn", 0.661, 0.0033, 0.9465], ["Zn", 0.1638, 0.4163, 0.9159], ["O", 0.3661, 0.073, 0.6975], ["O", 0.0134, 0.8734, 0.7065], ["O", 0.9869, 0.3446, 0.6781], ["Zn", 0.3288, 0.3285, 0.9471], ["Zn", 0.3544, 0.3654, 0.6279], ["Zn", 0.1633, 0.7955, 0.7969], ["O", 0.0608, 0.4224, 0.7444], ["Zn", 0.9499, 0.5731, 0.8354], ["O", 0.2934, 0.6279, 0.7063], ["Zn", 0.3965, 0.1758, 0.6643], ["Zn", 0.8316, 0.3445, 0.6185], ["O", 0.8262, 0.1562, 0.9631], ["O", 0.83, 0.6672, 0.962], ["O", 0.3696, 0.8902, 0.8783], ["O", 0.1016, 0.769, 0.8353], ["O", 0.2406, 0.1127, 0.8626], ["O", 0.3359, 0.1845, 0.6046], ["Zn", 0.5184, 0.5338, 0.8979], ["O", 0.6617, 0.8318, 0.9624], ["O", 0.7404, 0.2512, 0.7131], ["O", 0.0116, 0.4977, 0.6044], ["O", 0.8406, 0.4931, 0.7662], ["O", 0.1689, 0.5938, 0.9128], ["Zn", 0.267, 0.9842, 0.8872], ["O", 0.2948, 0.4778, 0.6552], ["O", 0.8041, 0.6341, 0.8215], ["O", 0.3613, 0.0035, 0.6427], ["O", 0.3196, 0.3741, 0.9095], ["O", 0.1744, 0.6694, 0.7715], ["Zn", 0.1904, 0.523, 0.6252], ["O", 0.6827, 0.2263, 0.8817], ["Sr", 0.6624, 0.4569, 0.6931], ["O", 0.995, 0.984, 0.6082], ["Zn", 0.4906, 0.4779, 0.7456], ["O", 0.3163, 0.1564, 0.9619], ["Zn", 0.1776, 0.139, 0.8283], ["O", 0.5161, 0.767, 0.6604], ["Zn", 0.0927, 0.2763, 0.7569], ["O", 0.8565, 0.4785, 0.8667], ["O", 0.5564, 0.5955, 0.7109], ["Zn", 0.2727, 0.5893, 0.747], ["Zn", 0.6665, 0.4948, 0.9491], ["O", 0.6732, 0.0034, 0.9073], ["Zn", 0.6198, 0.6014, 0.8405], ["O", 0.0762, 0.1025, 0.7449], ["O", 0.3322, 0.6605, 0.9644], ["O", 0.3455, 0.6886, 0.6057], ["Zn", 0.5333, 0.0503, 0.8927], ["Zn", 0.9721, 0.2451, 0.8189], ["Sr", 0.9306, 0.6693, 0.9045], ["Zn", 0.022, 0.6699, 0.619], ["Zn", 0.9638, 0.825, 0.8239], ["O", 0.0019, 0.2298, 0.9092], ["Zn", 0.6883, 0.3188, 0.7553], ["O", 0.6785, 0.8448, 0.6066], ["Zn", 0.6685, 0.3941, 0.8829], ["Zn", 0.8856, 0.798, 0.6782], ["O", 0.4991, 0.0047, 0.9614], ["O", 0.8418, 0.1819, 0.6057], ["Zn", 0.3457, 0.3824, 0.7968], ["Zn", 0.1719, 0.4749, 0.6849], ["O", 0.1093, 0.9149, 0.9092], ["O", 0.6576, 0.3302, 0.6039], ["O", 0.1621, 0.331, 0.9612], ["Zn", 0.9891, 0.1684, 0.9473], ["Zn", 0.3374, 0.8549, 0.6177], ["Zn", 0.6936, 0.9105, 0.671], ["Zn", 0.4885, 0.161, 0.9448], ["Zn", 0.8295, 0.1894, 0.8925], ["Zn", 0.5405, 0.7222, 0.7917], ["O", 0.4867, 0.6841, 0.9079], ["Zn", 0.8297, 0.8317, 0.9467], ["O", 0.4942, 0.5002, 0.9625], ["Sr", 0.354, 0.8475, 0.68], ["O", 0.59, 0.1089, 0.7591], ["O", 0.1418, 0.663, 0.6492], ["Zn", 0.6067, 0.7549, 0.7349], ["Zn", 0.1836, 0.0162, 0.6235], ["Zn", 0.7662, 0.2875, 0.8456], ["O", 0.7615, 0.682, 0.6531], ["O", 0.6774, 0.5186, 0.9114], ["Zn", 0.9435, 0.0111, 0.7155], ["Zn", 0.4902, 0.6684, 0.9472], ["O", 0.6466, 0.2202, 0.814], ["Zn", 0.2088, 0.4946, 0.832], ["Zn", 0.0064, 0.4784, 0.7792], ["O", 0.1592, 0.8187, 0.9623], ["O", 0.2872, 0.9596, 0.7496], ["Zn", 0.9332, 0.4043, 0.7174], ["O", 0.8832, 0.9817, 0.6771], ["Zn", 0.7619, 0.9564, 0.8376], ["Zn", 0.67, 0.4935, 0.6281], ["Zn", 0.3737, 0.2682, 0.8836], ["Zn", 0.1575, 0.9799, 0.9453], ["Zn", 0.7086, 0.089, 0.7329], ["Zn", 0.6981, 0.1041, 0.7931], ["O", 0.6772, 0.0665, 0.6573], ["O", 0.6666, 0.918, 0.8024], ["O", 0.5027, 0.3613, 0.6521], ["O", 0.3085, 0.6546, 0.8506], ["Zn", 0.4282, 0.1328, 0.7343], ["O", 0.0323, 0.8565, 0.7825], ["Zn", 0.4011, 0.8907, 0.7683], ["Zn", 0.5075, 0.6841, 0.6245], ["O", 0.0136, 0.4509, 0.8178], ["Sr", 0.0147, 0.1771, 0.6425], ["O", 0.8341, 0.8399, 0.9089], ["O", 0.9181, 0.562, 0.7037], ["O", 0.8501, 0.1543, 0.8503], ["O", 0.9729, 0.9995, 0.8283], ["Sr", 0.869, 0.9487, 0.7774], ["O", 0.6922, 0.7875, 0.8569], ["O", 0.6427, 0.3227, 0.9626], ["O", 0.9999, 0.002, 0.9619], ["O", 0.3107, 0.1786, 0.7969], ["O", 0.5176, 0.5271, 0.6073], ["O", 0.4823, 0.5568, 0.8117], ["O", 0.1763, 0.3166, 0.821], ["O", 0.4296, 0.149, 0.9075], ["O", 0.7555, 0.949, 0.7305], ["Zn", 0.3107, 0.8238, 0.8409], ["O", 0.9053, 0.1885, 0.7819], ["O", 0.366, 0.9291, 0.8066], ["O", 0.3056, 0.4262, 0.7598], ["O", 0.1837, 0.3507, 0.6076], ["Sr", 0.0033, 0.0345, 0.8828], ["O", 0.6629, 0.6637, 0.7642], ["O", 0.537, 0.3328, 0.7376], ["Zn", 0.1879, 0.0419, 0.7682], ["Zn", 0.8301, 0.8089, 0.6209], ["O", 0.8451, 0.651, 0.6047], ["O", 0.1886, 0.115, 0.6579], ["Zn", 0.3338, 0.6953, 0.8887], ["Zn", 0.9747, 0.542, 0.6686], ["O", 0.1667, 0.846, 0.6032], ["Zn", 0.775, 0.2424, 0.674], ["Zn", 0.452, 0.1334, 0.8084], ["Zn", 0.4935, 0.1607, 0.6175], ["O", 0.5149, 0.0059, 0.6014], ["Zn", 0.1747, 0.022, 0.6915], ["Zn", 0.7596, 0.5917, 0.7846], ["O", 0.5287, 0.4344, 0.8652], ["Zn", 0.2171, 0.7075, 0.9442], ["O", 0.7931, 0.4066, 0.6528]]}, "structure_after_r2scan": {"lattice_angstrom": [[9.567, 5.524, 0.0], [-9.567, 5.524, 0.0], [0.0, 0.0, 49.414]], "sites_fractional": [["Ga", 0.0053, 0.499, 0.5667], ["Ga", 0.1683, 0.8368, 0.5659], ["Ga", 0.0002, 0.9979, 0.5701], ["Ga", 0.1702, 0.3338, 0.5703], ["Ga", 0.3369, 0.6684, 0.5681], ["Ga", 0.3338, 0.1701, 0.5677], ["Ga", 0.504, 0.5038, 0.5699], ["Ga", 0.6701, 0.8341, 0.5681], ["Ga", 0.5059, 0.0023, 0.5645], ["Ga", 0.6662, 0.3335, 0.5665], ["Ga", 0.8379, 0.6633, 0.5674], ["Ga", 0.8386, 0.1697, 0.5681], ["N", 0.1709, 0.669, 0.5547], ["N", 0.3369, 0.004, 0.5543], ["N", 0.1645, 0.1653, 0.5558], ["N", 0.3365, 0.5013, 0.556], ["N", 0.5036, 0.832, 0.5544], ["N", 0.5007, 0.3375, 0.5549], ["N", 0.671, 0.6674, 0.5557], ["N", 0.8361, 0.0011, 0.5557], ["N", 0.673, 0.1703, 0.5538], ["N", 0.8368, 0.4977, 0.5543], ["N", 0.0002, 0.834, 0.5545], ["N", 0.0058, 0.3332, 0.5549], ["Ga", 0.1675, 0.6669, 0.5152], ["Ga", 0.3336, 0.0011, 0.5149], ["Ga", 0.1656, 0.1665, 0.5161], ["Ga", 0.3336, 0.4996, 0.5161], ["Ga", 0.5004, 0.8322, 0.515], ["Ga", 0.4998, 0.3344, 0.5155], ["Ga", 0.6668, 0.6664, 0.5158], ["Ga", 0.8341, 0.0002, 0.5159], ["Ga", 0.6685, 0.1678, 0.5148], ["Ga", 0.8339, 0.4998, 0.5151], ["Ga", 0.9995, 0.834, 0.5153], ["Ga", 0.0012, 0.3329, 0.5155], ["N", 0.0, 0.5, 0.5023], ["N", 0.1667, 0.8333, 0.5023], ["N", 0.0, 0.0, 0.5023], ["N", 0.1667, 0.3333, 0.5023], ["N", 0.3333, 0.6667, 0.5023], ["N", 0.3333, 0.1667, 0.5023], ["N", 0.5, 0.5, 0.5023], ["N", 0.6667, 0.8333, 0.5023], ["N", 0.5, 0.0, 0.5023], ["N", 0.6667, 0.3333, 0.5023], ["N", 0.8333, 0.6667, 0.5023], ["N", 0.8333, 0.1667, 0.5023], ["Ga", 0.0, 0.5, 0.4627], ["Ga", 0.1667, 0.8333, 0.4627], ["Ga", 0.0, 0.0, 0.4627], ["Ga", 0.1667, 0.3333, 0.4627], ["Ga", 0.3333, 0.6667, 0.4627], ["Ga", 0.3333, 0.1667, 0.4627], ["Ga", 0.5, 0.5, 0.4627], ["Ga", 0.6667, 0.8333, 0.4627], ["Ga", 0.5, 0.0, 0.4627], ["Ga", 0.6667, 0.3333, 0.4627], ["Ga", 0.8333, 0.6667, 0.4627], ["Ga", 0.8333, 0.1667, 0.4627], ["N", 0.1667, 0.6667, 0.4497], ["N", 0.3333, 1.0, 0.4497], ["N", 0.1667, 0.1667, 0.4497], ["N", 0.3333, 0.5, 0.4497], ["N", 0.5, 0.8333, 0.4497], ["N", 0.5, 0.3333, 0.4497], ["N", 0.6667, 0.6667, 0.4497], ["N", 0.8333, 1.0, 0.4497], ["N", 0.6667, 0.1667, 0.4497], ["N", 0.8333, 0.5, 0.4497], ["N", 0.0, 0.8333, 0.4497], ["N", 1.0, 0.3333, 0.4497], ["Ga", 0.1667, 0.6667, 0.4101], ["Ga", 0.3333, 1.0, 0.4101], ["Ga", 0.1667, 0.1667, 0.4101], ["Ga", 0.3333, 0.5, 0.4101], ["Ga", 0.5, 0.8333, 0.4101], ["Ga", 0.5, 0.3333, 0.4101], ["Ga", 0.6667, 0.6667, 0.4101], ["Ga", 0.8333, 1.0, 0.4101], ["Ga", 0.6667, 0.1667, 0.4101], ["Ga", 0.8333, 0.5, 0.4101], ["Ga", 0.0, 0.8333, 0.4101], ["Ga", 1.0, 0.3333, 0.4101], ["N", 0.0, 0.5, 0.3972], ["N", 0.1667, 0.8333, 0.3972], ["N", 0.0, 0.0, 0.3972], ["N", 0.1667, 0.3333, 0.3972], ["N", 0.3333, 0.6667, 0.3972], ["N", 0.3333, 0.1667, 0.3972], ["N", 0.5, 0.5, 0.3972], ["N", 0.6667, 0.8333, 0.3972], ["N", 0.5, 0.0, 0.3972], ["N", 0.6667, 0.3333, 0.3972], ["N", 0.8333, 0.6667, 0.3972], ["N", 0.8333, 0.1667, 0.3972], ["Ga", 0.0, 0.5, 0.3576], ["Ga", 0.1667, 0.8333, 0.3576], ["Ga", 0.0, 0.0, 0.3576], ["Ga", 0.1667, 0.3333, 0.3576], ["Ga", 0.3333, 0.6667, 0.3576], ["Ga", 0.3333, 0.1667, 0.3576], ["Ga", 0.5, 0.5, 0.3576], ["Ga", 0.6667, 0.8333, 0.3576], ["Ga", 0.5, 0.0, 0.3576], ["Ga", 0.6667, 0.3333, 0.3576], ["Ga", 0.8333, 0.6667, 0.3576], ["Ga", 0.8333, 0.1667, 0.3576], ["N", 0.1667, 0.6667, 0.3446], ["N", 0.3333, 1.0, 0.3446], ["N", 0.1667, 0.1667, 0.3446], ["N", 0.3333, 0.5, 0.3446], ["N", 0.5, 0.8333, 0.3446], ["N", 0.5, 0.3333, 0.3446], ["N", 0.6667, 0.6667, 0.3446], ["N", 0.8333, 1.0, 0.3446], ["N", 0.6667, 0.1667, 0.3446], ["N", 0.8333, 0.5, 0.3446], ["N", 0.0, 0.8333, 0.3446], ["N", 1.0, 0.3333, 0.3446], ["H", 0.3333, 1.0, 0.324], ["H", 0.1667, 0.1667, 0.324], ["H", 0.3333, 0.5, 0.324], ["H", 0.5, 0.8333, 0.324], ["H", 0.6667, 0.6667, 0.324], ["H", 0.6667, 0.1667, 0.324], ["H", 0.8333, 0.5, 0.324], ["H", 0.0, 0.8333, 0.324], ["H", 1.0, 0.3333, 0.324], ["Ga", 0.997, 0.4985, 0.0068], ["Ga", 0.1641, 0.8316, 0.9991], ["Ga", 0.9991, 0.0024, 0.9997], ["Ga", 0.1663, 0.3354, 0.9986], ["Ga", 0.3335, 0.6663, 0.0011], ["Ga", 0.3299, 0.1655, 0.9997], ["Ga", 0.4973, 0.4998, 0.0006], ["Ga", 0.6636, 0.8339, 0.0002], ["Ga", 0.4965, 0.9989, 0.9983], ["Ga", 0.6609, 0.3276, 0.9991], ["Ga", 0.8331, 0.6699, 0.999], ["Ga", 0.8274, 0.1635, 0.9994], ["N", 0.1647, 0.6662, 0.0134], ["N", 0.3303, 0.9985, 0.0124], ["N", 0.1649, 0.1685, 0.0128], ["N", 0.3305, 0.4983, 0.0135], ["N", 0.4985, 0.8351, 0.0133], ["N", 0.4967, 0.3322, 0.013], ["N", 0.6652, 0.667, 0.0129], ["N", 0.8318, 0.9993, 0.013], ["N", 0.6634, 0.1649, 0.013], ["N", 0.8292, 0.4993, 0.0123], ["N", 0.9995, 0.8347, 0.0126], ["N", 0.9975, 0.3312, 0.0126], ["Ga", 0.1683, 0.6687, 0.0532], ["Ga", 0.3337, 0.0003, 0.0519], ["Ga", 0.1667, 0.1668, 0.0521], ["Ga", 0.3329, 0.4992, 0.0525], ["Ga", 0.5007, 0.8347, 0.0524], ["Ga", 0.4991, 0.3329, 0.0522], ["Ga", 0.6663, 0.667, 0.0522], ["Ga", 0.8332, 0.9995, 0.0523], ["Ga", 0.6659, 0.166, 0.0521], ["Ga", 0.8305, 0.4999, 0.0528], ["Ga", 0.0001, 0.8339, 0.052], ["Ga", 0.9999, 0.3309, 0.0528], ["N", 0.0, 0.5, 0.0655], ["N", 0.1667, 0.8333, 0.0655], ["N", 0.0, 0.0, 0.0655], ["N", 0.1667, 0.3333, 0.0655], ["N", 0.3333, 0.6667, 0.0655], ["N", 0.3333, 0.1667, 0.0655], ["N", 0.5, 0.5, 0.0655], ["N", 0.6667, 0.8333, 0.0655], ["N", 0.5, 0.0, 0.0655], ["N", 0.6667, 0.3333, 0.0655], ["N", 0.8333, 0.6667, 0.0655], ["N", 0.8333, 0.1667, 0.0655], ["Ga", 0.0, 0.5, 0.1051], ["Ga", 0.1667, 0.8333, 0.1051], ["Ga", 0.0, 0.0, 0.1051], ["Ga", 0.1667, 0.3333, 0.1051], ["Ga", 0.3333, 0.6667, 0.1051], ["Ga", 0.3333, 0.1667, 0.1051], ["Ga", 0.5, 0.5, 0.1051], ["Ga", 0.6667, 0.8333, 0.1051], ["Ga", 0.5, 0.0, 0.1051], ["Ga", 0.6667, 0.3333, 0.1051], ["Ga", 0.8333, 0.6667, 0.1051], ["Ga", 0.8333, 0.1667, 0.1051], ["N", 0.1667, 0.6667, 0.1181], ["N", 0.3333, 1.0, 0.1181], ["N", 0.1667, 0.1667, 0.1181], ["N", 0.3333, 0.5, 0.1181], ["N", 0.5, 0.8333, 0.1181], ["N", 0.5, 0.3333, 0.1181], ["N", 0.6667, 0.6667, 0.1181], ["N", 0.8333, 1.0, 0.1181], ["N", 0.6667, 0.1667, 0.1181], ["N", 0.8333, 0.5, 0.1181], ["N", 0.0, 0.8333, 0.1181], ["N", 1.0, 0.3333, 0.1181], ["Ga", 0.1667, 0.6667, 0.1577], ["Ga", 0.3333, 1.0, 0.1577], ["Ga", 0.1667, 0.1667, 0.1577], ["Ga", 0.3333, 0.5, 0.1577], ["Ga", 0.5, 0.8333, 0.1577], ["Ga", 0.5, 0.3333, 0.1577], ["Ga", 0.6667, 0.6667, 0.1577], ["Ga", 0.8333, 1.0, 0.1577], ["Ga", 0.6667, 0.1667, 0.1577], ["Ga", 0.8333, 0.5, 0.1577], ["Ga", 0.0, 0.8333, 0.1577], ["Ga", 1.0, 0.3333, 0.1577], ["N", 0.0, 0.5, 0.1706], ["N", 0.1667, 0.8333, 0.1706], ["N", 0.0, 0.0, 0.1706], ["N", 0.1667, 0.3333, 0.1706], ["N", 0.3333, 0.6667, 0.1706], ["N", 0.3333, 0.1667, 0.1706], ["N", 0.5, 0.5, 0.1706], ["N", 0.6667, 0.8333, 0.1706], ["N", 0.5, 0.0, 0.1706], ["N", 0.6667, 0.3333, 0.1706], ["N", 0.8333, 0.6667, 0.1706], ["N", 0.8333, 0.1667, 0.1706], ["Ga", 0.0, 0.5, 0.2102], ["Ga", 0.1667, 0.8333, 0.2102], ["Ga", 0.0, 0.0, 0.2102], ["Ga", 0.1667, 0.3333, 0.2102], ["Ga", 0.3333, 0.6667, 0.2102], ["Ga", 0.3333, 0.1667, 0.2102], ["Ga", 0.5, 0.5, 0.2102], ["Ga", 0.6667, 0.8333, 0.2102], ["Ga", 0.5, 0.0, 0.2102], ["Ga", 0.6667, 0.3333, 0.2102], ["Ga", 0.8333, 0.6667, 0.2102], ["Ga", 0.8333, 0.1667, 0.2102], ["N", 0.1667, 0.6667, 0.2232], ["N", 0.3333, 1.0, 0.2232], ["N", 0.1667, 0.1667, 0.2232], ["N", 0.3333, 0.5, 0.2232], ["N", 0.5, 0.8333, 0.2232], ["N", 0.5, 0.3333, 0.2232], ["N", 0.6667, 0.6667, 0.2232], ["N", 0.8333, 1.0, 0.2232], ["N", 0.6667, 0.1667, 0.2232], ["N", 0.8333, 0.5, 0.2232], ["N", 0.0, 0.8333, 0.2232], ["N", 1.0, 0.3333, 0.2232], ["H", 0.3333, 1.0, 0.2438], ["H", 0.1667, 0.1667, 0.2438], ["H", 0.3333, 0.5, 0.2438], ["H", 0.5, 0.8333, 0.2438], ["H", 0.6667, 0.6667, 0.2438], ["H", 0.6667, 0.1667, 0.2438], ["H", 0.8333, 0.5, 0.2438], ["H", 0.0, 0.8333, 0.2438], ["H", 1.0, 0.3333, 0.2438], ["Zn", 0.4214, 0.5811, 0.6839], ["O", 0.4479, 0.7395, 0.7577], ["Zn", 0.669, 0.8377, 0.8945], ["Sr", 0.9891, 0.6971, 0.7434], ["Zn", 0.6752, 0.0084, 0.6201], ["Zn", 0.6597, 0.0083, 0.945], ["Zn", 0.1668, 0.4182, 0.9135], ["O", 0.3535, 0.0579, 0.6983], ["O", 0.9958, 0.8539, 0.7073], ["O", 0.9698, 0.3236, 0.6798], ["Zn", 0.3274, 0.3302, 0.9465], ["Zn", 0.3529, 0.3585, 0.6281], ["Zn", 0.1695, 0.7976, 0.7938], ["O", 0.0244, 0.4026, 0.7453], ["Zn", 0.9417, 0.5839, 0.8389], ["O", 0.2763, 0.6101, 0.7073], ["Zn", 0.3849, 0.1609, 0.665], ["Zn", 0.8325, 0.342, 0.6178], ["O", 0.8259, 0.156, 0.9627], ["O", 0.8258, 0.6709, 0.962], ["O", 0.3801, 0.8943, 0.876], ["O", 0.1066, 0.7691, 0.8324], ["O", 0.2502, 0.1123, 0.8627], ["O", 0.3334, 0.1769, 0.605], ["Zn", 0.5151, 0.5344, 0.8971], ["O", 0.6572, 0.8348, 0.9624], ["O", 0.7069, 0.2355, 0.708], ["O", 0.0137, 0.4944, 0.6043], ["O", 0.8099, 0.4821, 0.7698], ["O", 0.178, 0.5969, 0.9128], ["Zn", 0.2732, 0.9803, 0.8875], ["O", 0.2775, 0.4587, 0.6564], ["O", 0.8072, 0.6453, 0.8224], ["O", 0.3618, 0.9949, 0.6434], ["O", 0.3192, 0.371, 0.9087], ["O", 0.1438, 0.6414, 0.7727], ["Zn", 0.1889, 0.5154, 0.6258], ["O", 0.6954, 0.244, 0.8731], ["Sr", 0.6444, 0.4286, 0.6958], ["O", 0.9936, 0.9785, 0.608], ["Zn", 0.4309, 0.4257, 0.7421], ["O", 0.32, 0.1598, 0.9617], ["Zn", 0.1919, 0.1396, 0.8285], ["O", 0.5097, 0.7519, 0.6622], ["Zn", 0.0691, 0.2636, 0.7562], ["O", 0.8865, 0.5344, 0.8743], ["O", 0.5251, 0.5587, 0.7127], ["Zn", 0.2462, 0.5783, 0.7479], ["Zn", 0.6609, 0.4948, 0.9493], ["O", 0.676, 0.0171, 0.9058], ["Zn", 0.6248, 0.6004, 0.8406], ["O", 0.0599, 0.0939, 0.7422], ["O", 0.3313, 0.662, 0.9647], ["O", 0.3448, 0.683, 0.6065], ["Zn", 0.546, 0.0677, 0.888], ["Zn", 0.9761, 0.1934, 0.8195], ["Sr", 0.9308, 0.6809, 0.9114], ["Zn", 0.022, 0.665, 0.6195], ["Zn", 0.9743, 0.8321, 0.8222], ["O", 0.001, 0.234, 0.9075], ["Zn", 0.6498, 0.301, 0.7676], ["O", 0.6767, 0.8385, 0.6066], ["Zn", 0.6914, 0.4176, 0.8807], ["Zn", 0.8754, 0.7817, 0.6778], ["O", 0.4982, 0.0059, 0.9612], ["O", 0.8408, 0.1773, 0.6059], ["Zn", 0.3379, 0.3856, 0.798], ["Zn", 0.1521, 0.46, 0.6858], ["O", 0.1177, 0.9259, 0.9095], ["O", 0.6562, 0.326, 0.6039], ["O", 0.1607, 0.3295, 0.9613], ["Zn", 0.9888, 0.1739, 0.9457], ["Zn", 0.3411, 0.8521, 0.6177], ["Zn", 0.6854, 0.9024, 0.6754], ["Zn", 0.4922, 0.164, 0.9442], ["Zn", 0.8318, 0.1952, 0.8887], ["Zn", 0.5498, 0.7156, 0.7885], ["O", 0.4863, 0.6865, 0.9078], ["Zn", 0.8257, 0.8394, 0.9472], ["O", 0.4908, 0.5008, 0.9628], ["Sr", 0.3439, 0.8324, 0.6805], ["O", 0.5839, 0.0865, 0.7568], ["O", 0.1314, 0.6537, 0.6508], ["Zn", 0.5949, 0.7325, 0.7339], ["Zn", 0.18, 0.007, 0.6239], ["Zn", 0.7751, 0.2768, 0.8369], ["O", 0.7505, 0.6688, 0.6525], ["O", 0.6687, 0.5169, 0.9118], ["Zn", 0.9287, 0.9998, 0.7127], ["Zn", 0.4872, 0.6684, 0.9468], ["O", 0.6378, 0.219, 0.8062], ["Zn", 0.1521, 0.4784, 0.8338], ["Zn", 0.9723, 0.4582, 0.7811], ["O", 0.1549, 0.8168, 0.962], ["O", 0.2834, 0.9474, 0.7517], ["Zn", 0.8996, 0.377, 0.7174], ["O", 0.8812, 0.9662, 0.674], ["Zn", 0.7359, 0.9396, 0.8378], ["Zn", 0.6701, 0.4856, 0.6298], ["Zn", 0.386, 0.2688, 0.8834], ["Zn", 0.1599, 0.9852, 0.9458], ["Zn", 0.6811, 0.0737, 0.7257], ["Zn", 0.697, 0.0908, 0.7895], ["O", 0.6705, 0.0511, 0.6573], ["O", 0.6615, 0.9086, 0.8015], ["O", 0.4956, 0.346, 0.6525], ["O", 0.2896, 0.6363, 0.8499], ["Zn", 0.4258, 0.115, 0.7341], ["O", 0.0382, 0.8641, 0.7825], ["Zn", 0.4134, 0.8888, 0.7676], ["Zn", 0.5108, 0.6802, 0.6258], ["O", 0.9618, 0.4261, 0.8211], ["Sr", 0.0138, 0.1697, 0.6429], ["O", 0.8354, 0.8517, 0.9094], ["O", 0.896, 0.5446, 0.7049], ["O", 0.8386, 0.1356, 0.8486], ["O", 0.9832, 0.0081, 0.8282], ["Sr", 0.87, 0.9407, 0.7763], ["O", 0.6652, 0.7758, 0.8574], ["O", 0.6461, 0.3255, 0.9625], ["O", 0.0002, 0.0055, 0.9618], ["O", 0.3052, 0.1772, 0.7956], ["O", 0.5153, 0.5206, 0.6079], ["O", 0.524, 0.5419, 0.8039], ["O", 0.1773, 0.3216, 0.8232], ["O", 0.4428, 0.1513, 0.9064], ["O", 0.7172, 0.9271, 0.7192], ["Zn", 0.3038, 0.8129, 0.84], ["O", 0.903, 0.1783, 0.7833], ["O", 0.3714, 0.9205, 0.806], ["O", 0.2758, 0.4107, 0.7612], ["O", 0.183, 0.3445, 0.6076], ["Sr", 0.0116, 0.0373, 0.8827], ["O", 0.7061, 0.7093, 0.7621], ["O", 0.5161, 0.3116, 0.7424], ["Zn", 0.1838, 0.0401, 0.7659], ["Zn", 0.8287, 0.8034, 0.6213], ["O", 0.848, 0.649, 0.6048], ["O", 0.18, 0.0963, 0.6589], ["Zn", 0.3356, 0.6968, 0.8873], ["Zn", 0.9645, 0.5404, 0.6703], ["O", 0.1681, 0.8403, 0.6034], ["Zn", 0.7642, 0.2341, 0.6704], ["Zn", 0.4355, 0.1168, 0.806], ["Zn", 0.4929, 0.1568, 0.6184], ["O", 0.5164, 0.0043, 0.6015], ["Zn", 0.16, 0.0009, 0.6927], ["Zn", 0.7189, 0.5787, 0.7871], ["O", 0.532, 0.4358, 0.8643], ["Zn", 0.2212, 0.7117, 0.9437], ["O", 0.7919, 0.4061, 0.6517]]}, "definitions": "The barrier for holes is the channel's valence edge less the insulator's, and that for electrons is the insulator's conduction edge less the channel's. By our own rule, the glass's valence edge passes over one filled level for every 20 anions, which in oxides usually puts it 0.2 to 0.7 eV under the highest, and with nitrogen can put it further. Its conduction edge passes over up to as many empty levels that are spread over fewer than ten atoms.", "run_times": ["r²SCAN and HSE06 on the channel's crystal (4 atoms): 11 s on 16 vCPUs (Intel Xeon).", "melt, quench and vibrations of the glass with PET-MAD, 6 runs (136 atoms): 1,407 to 2,092 s each on 4 vCPUs (AMD EPYC, Intel Xeon).", "r²SCAN relaxation of the glass in the DFT code, 6 runs (136 atoms): 354 to 804 s each on 16 vCPUs (Intel Xeon).", "levels of the glass in the DFT code, once with HSE06 and twice with dielectric-dependent PBE0, 6 runs (136 atoms): 603 to 1,411 s each on 16 vCPUs (Intel Xeon).", "melt and quench of the insulator on the channel with PET-MAD, 10 runs (319 atoms): 986 to 1,556 s each on 16 vCPUs (AMD EPYC, Intel Xeon).", "r²SCAN relaxation of the stack in the DFT code, 10 runs (409 atoms): 447 to 1,388 s each on 16 vCPUs (Intel Xeon)."]}